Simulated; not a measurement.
{"material": "C2/c Ta₂O₅(100) on Fm-3m Ag(111)", "what": "A dielectric film's permittivity, and the inverse capacitance of its ideal interface, calculated in r²SCAN+rVV10", "check_against_measurements": "The interface capacitance from this method failed its check against measurements, so it is only an ideal, abrupt interface's and shouldn't be taken for a real device's. On six measured capacitors it did worse than guessing, being about 60 m²/F too low for two of amorphous Al₂O₃, for which sapphire stood in, and from 7 too low to 9 too high for the others. The permittivities were far better than guessing, but also missed the bars that were set beforehand: the static one through a few crystals with soft modes, and the electronic one narrowly.", "cell": {"method": "Both lattices are from r²SCAN+rVV10 in VASP, and the electrode is strained to fit the film. This is the pair's smallest fit, whose faces needn't be those that would grow. The learned potential PET-MAD, with D3's dispersion, relaxed 32 placings and chose the endings and how the two lie. r²SCAN+rVV10 in our DFT code then relaxed the stack to 0.01 eV/Å, within any symmetry that it nearly had, and with the electrode's last 3 Å held where that potential left it. The DFT runs have no spin. It wasn't searched for unstable modes, and nothing tests whether the two would react.", "film": {"bulk_lattice_lengths_A": [12.798, 4.838, 5.511], "atoms": 56, "thickness_between_outer_atoms_A": 23.8, "plane_at_the_interface_before_relaxing": "2 O"}, "electrode": {"bulk_lattice_lengths_A": [4.083, 4.083, 4.083], "atoms": 20, "thickness_between_outer_atoms_A": 9.7, "plane_at_the_interface_before_relaxing": "4 Ag", "strain_in_the_plane": "−3.2% and −4.5%"}, "shortest_distance_across": "2.43 Å, from the electrode's Ag to the film's O"}, "warnings": ["This is the B form of Ta₂O₅, which is made under pressure, and not the form of usual films."], "with_frozen_ions": {"method": "r²SCAN+rVV10, with electrons and then holes drawn in by a charged sheet over the film. The ions are frozen.", "program": "our DFT code", "no_value": "The gate changed the filling of the film's own levels by more than our limit, which is 2% of the added carriers, with both electrons and holes. That says nothing of a real stack's leakage, since this functional's gaps are too narrow and the levels may belong to the film's cut faces."}, "bulk_crystal": {"method": "The dielectric response of the film's bulk crystal in r²SCAN+rVV10, along the film's normal, at 0 K and in a fixed cell", "program": "our DFT code", "known_error": "Against measurements, the electronic value was 5% too high on average (41 crystals). The static one was a median of 5% off (43), but up to 60% too high where a mode is soft, and over three times too high in rutile.", "pressure_at_this_lattice_GPa": 0.1, "static_permittivity": 28.0, "electronic_permittivity": 5.12}, "structure": {"about": "As relaxed above. The first 56 atoms are the film's.", "cell_in_the_plane_A": [[4.838, 0.0], [0.0, 5.511]], "symbols": "O O Ta Ta O O O O O O Ta Ta O O O O Ta Ta O O O O O O Ta Ta O O O O Ta Ta O O O O O O Ta Ta O O O O Ta Ta O O O O O O Ta Ta O O Ag Ag Ag Ag Ag Ag Ag Ag Ag Ag Ag Ag Ag Ag Ag Ag Ag Ag Ag Ag", "positions_A": "2.57 3.58 41.90; 2.27 0.82 41.90; 3.49 2.07 41.09; 1.34 4.82 41.09; 4.70 0.56 41.05; 0.13 3.31 41.05; 1.93 4.92 39.30; 2.90 2.16 39.30; 0.28 1.28 37.96; 4.56 4.03 37.96; 1.22 5.26 37.57; 3.61 2.50 37.57; 2.07 3.46 36.76; 2.77 0.71 36.76; 0.35 5.16 35.65; 4.49 2.40 35.65; 1.19 3.35 34.83; 3.65 0.60 34.83; 2.14 1.83 34.45; 2.69 4.58 34.45; 4.37 0.97 33.10; 0.47 3.72 33.10; 2.70 2.86 31.75; 2.14 0.11 31.75; 3.65 1.33 31.37; 1.19 4.09 31.37; 4.49 5.04 30.56; 0.35 2.29 30.56; 2.77 1.23 29.45; 2.07 3.98 29.45; 3.61 4.94 28.64; 1.23 2.18 28.64; 4.56 3.41 28.25; 0.28 0.66 28.25; 1.95 2.55 26.90; 2.89 5.30 26.90; 0.28 4.44 25.55; 4.56 1.69 25.55; 1.23 2.91 25.18; 3.61 0.15 25.18; 2.07 1.11 24.35; 2.77 3.87 24.35; 0.35 2.81 23.24; 4.49 0.05 23.24; 1.20 1.00 22.45; 3.64 3.76 22.45; 2.14 4.99 22.04; 2.70 2.23 22.04; 4.35 4.12 20.70; 0.49 1.36 20.70; 2.61 0.29 19.02; 2.23 3.05 19.02; 3.74 4.25 18.93; 1.11 1.49 18.93; 4.64 2.69 18.14; 0.21 5.44 18.14; 4.00 4.07 6.00; 2.39 4.07 8.45; 3.23 5.44 10.88; 4.07 4.06 13.30; 2.48 4.06 15.70; 4.00 1.31 6.00; 2.39 1.31 8.45; 3.23 2.69 10.88; 4.07 1.31 13.29; 2.47 1.31 15.71; 1.58 5.44 6.00; 4.81 5.44 8.45; 0.81 1.31 10.86; 1.65 5.44 13.28; 0.06 5.44 15.71; 1.58 2.69 6.00; 4.81 2.69 8.45; 0.81 4.06 10.86; 1.64 2.69 13.29; 0.06 2.69 15.72"}, "run_times": ["structure search with the learned potential PET-MAD and D3 (76 atoms): 129 s on 16 vCPUs (Intel Xeon).", "r²SCAN+rVV10 relaxation of the stack in our DFT code (76 atoms): 571 s on 16 vCPUs (AMD EPYC).", "r²SCAN+rVV10 gating of the stack in our DFT code, with no result: 606 s on 16 vCPUs (AMD EPYC).", "r²SCAN+rVV10 gating of the stack with frozen ions in our DFT code (76 atoms): 588 s on 16 vCPUs (AMD EPYC).", "r²SCAN+rVV10 dielectric response of the bulk crystal in our DFT code (14 atoms): 169 s on 16 vCPUs (AMD EPYC)."]}